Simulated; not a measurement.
{"formula": "SrRh2Sb2", "space_group": "P4/nmm", "property": "orbital make-up of the electronic states", "method": {"name": "r²SCAN, with Löwdin's projections of the states", "program": "our DFT code", "known_error": "In our tests on 61 crystals, our DFT code and VASP agreed within 0.05 eV on a centre and 1 point on a share nine times in ten, but another choice of orbitals often changes a share by 10 to 60% of itself, and typically moves a centre by 0.1 eV, or by 0.3 for an early metal's d and 0.7 for a metal's p."}, "notes": ["Our DFT code projects the states on free atoms' orbitals, made orthogonal by Löwdin's method, and our own script averages over energy, so counts and shares are approximate.", "A shell's centre is the mean energy of the middle 80% of its filled states, over all its element's atoms, and its marks are the means around their 10% and 90% points. Its count includes its share of the bonds, so a formally empty shell has one too.", "Energies are from the Fermi level, and states are counted down to −12 eV, or −17 for Sb 5s and Sb 5p. A shell may have gaps between its marks, so its centre is a mean and needn't be a level. Weight in a distant band can pull a mark far out, and the centre too.", "Densities of states are of both spins, and are converged to about 5%, except beside narrow peaks and in dips. Those at the Fermi level are averaged over about 0.1 eV, so beside a steep edge they take in its tail.", "The rest of the states lies in shells that aren't named, such as most elements' outer s, or in no orbital, as between the atoms. Most metals' empty p shells aren't projected on, so their neighbours' counts and shares take in part of that weight.", "The empty d shell of Sr is projected on for the shares, and not for the counts.", "The d shell of Sr is wide enough to take in part of the neighbours' states, so its weight at the Fermi level can be too high.", "These states are calculated without spin–orbit coupling, which would split Sb 5p."], "caution": "The crystal's structure or ground state is in some doubt; see the notes after the results.", "structure": {"origin_choice": 2, "cell": {"a": 4.579, "c": 10.55}, "sites": [["Sr", "2c", 0.25, 0.25, 0.2489], ["Rh", "2a", 0.75, 0.25, 0], ["Rh", "2c", 0.25, 0.25, 0.6225], ["Sb", "2b", 0.75, 0.25, 0.5], ["Sb", "2c", 0.25, 0.25, 0.8724]], "relaxed_in": "r²SCAN", "starting_structure": "a calculated one, made by putting other elements into a structure from the Materials Project or the Crystallography Open Database and relaxing it with the learned potential PET-OMat"}, "values": {"filled_shells": {"Rh 4d": {"electrons_per_atom": 8.6, "centre_eV": -2.59, "lower_mark_eV": -4.5, "upper_mark_eV": -1.1}, "Sb 5s": {"electrons_per_atom": 1.6, "centre_eV": -10.1, "lower_mark_eV": -11.3, "upper_mark_eV": -5.5}, "Sb 5p": {"electrons_per_atom": 3.5, "centre_eV": -3.7, "lower_mark_eV": -5.6, "upper_mark_eV": -0.8}}, "states_at_the_fermi_level_per_eV_per_atom": 0.5, "mean_states_per_eV_per_atom_in_ranges_from_the_fermi_level": {"−1.5 to 0 eV": 0.6, "−0.3 to 0 eV": 0.5, "0 to 0.3 eV": 0.59, "0 to 1.5 eV": 0.44}, "shares_at_the_fermi_level_percent": {"Rh 4d": 47, "Sb 5p": 29, "Sr 4d": 15, "Sb 5s": 4, "the rest": 6}, "states_at_the_fermi_level_per_eV_per_atom_of_its_element": {"Sr 4d": 0.37, "Rh 4d": 0.59, "Sb 5s": 0.045, "Sb 5p": 0.36}}, "ground_state": {"method": "r²SCAN", "program": "our DFT code", "energy_above_hull_meV_per_atom": 0, "magnetic_order": "antiferromagnetic", "kind_of_order_is_decided_in_this_method": false}, "notes_on_the_results": {"notes": ["Within 1.5 eV of the Fermi level the density of states, per eV and atom and averaged over about 0.1 eV, is highest (0.76) at −1.35 eV. Within 1.5 eV of the Fermi level it is lowest (0.26) at +1.25 eV.", "The remaining notes are on the crystal's structure and ground state.", "The magnetic order is undecided, since the lowest states are too close to rank with confidence. DFT often gives a metal weak moments that the real one lacks, so this one's may not be real.", "The ground state leaves out spin–orbit coupling, which is strong on Rh, and can change or remove the moments, and with them the order and any gap."]}, "run_times": {"this_property": ["Our DFT code, r²SCAN single point with density of states, 2 runs (20 atoms, 192 k-points, 784-point k-mesh for the density of states, spin-polarised): 78 s to 1.8 min each on 16 vCPUs (AMD EPYC).", "Of these, the runs added for the analysis of the shells (methods run: r²SCAN) used 21 vCPU-minutes.", "Of these, the runs added for the analysis of the Fermi level (methods run: r²SCAN) used 29 vCPU-minutes.", "A calculation may also rest on runs that weren't added for it."]}}